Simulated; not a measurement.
{"formula": "TiNi", "space_group": "P-3", "property": "a calculation that gave no result", "of": {"calculation": "magnetocrystalline anisotropy", "settings": {"functional": "r2SCAN", "self-consistent": false}}, "method": {"name": "magnetocrystalline anisotropy, for the crystal as relaxed in r²SCAN", "program": "dft"}, "notes": ["The remaining notes are on the crystal's structure and ground state.", "A real form can lie above another if it is made at high pressure or temperature. DFT can also misrank two forms, as r²SCAN puts rutile above anatase, and hcp Co above bcc."], "caution": "The crystal's structure or ground state is in some doubt; see the notes after the results.", "structure": {"cell": {"a": 7.222, "c": 5.313}, "sites": [["Ti", "1a", 0, 0, 0], ["Ti", "2d", "1/3", "2/3", 0.0513], ["Ti", "6g", 0.0145, 0.3464, 0.3489], ["Ni", "1b", 0, 0, 0.5], ["Ni", "2d", "1/3", "2/3", 0.5994], ["Ni", "6g", 0.0299, 0.3399, 0.8638]], "relaxed_in": "r²SCAN", "starting_structure": "a measured one from the Crystallography Open Database"}, "ground_state": {"method": "r²SCAN", "program": "dft", "energy_above_hull_meV_per_atom": 34, "magnetic_order": "antiferromagnetic", "kind_of_order_is_decided_in_this_method": false}, "notes_on_the_results": {"notes": ["The anisotropy is not settled, since the spins' response to spin–orbit coupling could not be solved.", "The remaining notes are on the crystal's structure and ground state.", "The crystal lies 34 meV per atom above another structure of this formula, one from the Materials Project in space group P2_1/m.", "The magnetic order is undecided, since the lowest states are too close to rank with confidence. DFT often gives a metal weak moments that the real one lacks, so this one's may not be real."]}, "run_times": {"this_calculation": ["r²SCAN single point with force-theorem magnetic anisotropy, stopped by an error (36 atoms, 81 k-points, spin-polarised): 2.7 min on 16 vCPUs (AMD EPYC)."]}}